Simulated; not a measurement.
{"formula": "TiZn2Ga", "space_group": "P4/mmm", "property": "plasma frequency and Fermi velocity", "method": {"name": "r²SCAN", "program": "The DFT code and BoltzTraP2 26.3.1", "known_error": "In our tests on 28 metals, its plasma frequencies missed the measured ones by 13% in the median and were mostly too high, most of all in the magnets Fe and FeSn, at 1.7 and 2.6 times the measured."}, "notes": ["BoltzTraP2 interpolated the bands from 320 irreducible k-points. The sums over the Fermi surface are at 300 K, without spin–orbit coupling. The plasma frequency is Drude's, unscreened. All electrons are taken to have one mean free path λ, which isn't calculated. Correlations that make electrons heavier are left out."], "structure": {"cell": {"a": 3.837, "c": 3.98}, "sites": [["Ti", "1a", 0, 0, 0], ["Zn", "2e", 0, 0.5, 0.5], ["Ga", "1c", 0.5, 0.5, 0]], "relaxed_in": "r²SCAN", "starting_structure": "a calculated one from the Open Quantum Materials Database"}, "values": {"plasma_frequency_eV": 4.8, "rms_fermi_velocity_1e5_m_per_s": 6.1, "resistivity_times_mean_free_path_1e-16_ohm_m2": 14.2, "lowest_plasma_frequency_eV": 4.36, "highest_plasma_frequency_eV": 5.0, "resistivity_times_mean_free_path_along_best_axis_1e-16_ohm_m2": 13.1, "resistivity_times_mean_free_path_along_worst_axis_1e-16_ohm_m2": 17.2}, "ground_state": {"method": "r²SCAN", "program": "dft", "energy_above_hull_meV_per_atom": 0, "magnetic_order": "none"}, "notes_on_the_results": {"notes": ["The plasma frequency is 5.00 eV in the ab plane and 4.36 along c, with a root mean square of 4.80. On their own k-mesh, these sums have 0.35 states per eV and atom at the Fermi level.", "The resistivity times λ is 13.1 × 10⁻¹⁶ Ω m² in the ab plane and 17.2 along c, with a harmonic mean of 14.2."]}, "run_times": {"this_property": ["r²SCAN single point with band energies, 3 runs (4 atoms, 700 k-points): from 7 s (bands at 128 k-points) to 10 s (bands at 320 k-points) on 4 vCPUs (AMD EPYC), summing to 26 s.", "BoltzTraP2, band interpolation and Boltzmann transport, 2 runs (4 atoms, 3 bands): 9 s (128 irreducible k-points) and 11 s (320 irreducible k-points) on 4 vCPUs (AMD EPYC).", "Together these used 3.1 vCPU-minutes."]}}